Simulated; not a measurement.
{"formula": "NaTl3Tc2O8", "space_group": "C2/m", "property": "magnetic ground state among collinear orders", "method": {"name": "r²SCAN", "program": "dft", "known_error": "On oxides and halides that come out as metals without a U in our tests, it told rightly whether a magnet has a net moment or is an antiferromagnet in 25 of 44, and gave moments to 32 of 38 that have no magnetic order. Its competing phases and elements may have used any of our builds. Put on one zero, their energies agreed within 0.13 meV per atom in nine of ten, but about one magnetic run in fifty ended in another state."}, "notes": ["The moments are spins alone, and a site's is that within a sphere whose radius is about 0.4 of its atom's shortest bond. That holds only a third to three quarters of a 4d or 5d ion's spin.", "A label such as O2 counts that element's sites, in the structure's order.", "The values with spin–orbit coupling rest on a further run, with no atom moved and the spins started along c. All the others leave it out.", "The polarisation is averaged over about 0.1 eV.", "Without a U, r²SCAN can turn an insulating oxide or halide with moments into a metal.", "r²SCAN can give a metal moments that are too large, or that the real one lacks, and can choose the wrong order."], "caution": "Some of these results are doubtful; see the notes after them.", "values": {"magnetic_order": "ferromagnetic", "kind_of_order_is_decided_in_this_method": false, "net_moment_μB_per_formula_unit": 2.0, "magnetisation_T": 0.095, "site_moments_μB": {"Tc": 0.4, "O2": 0.07, "O3": 0.06, "O1": 0.06}, "spin_polarisation_at_fermi_level_percent": 100, "whole_band_gap_of_the_insulating_spin_eV": 2.77, "with_spin_orbit": {"sizes_of_spin_moments_μB": {"Tc": 0.4}, "net_spin_moment_μB_per_formula_unit": 1.99}, "without_it_on_the_same_k_points": {"sizes_of_spin_moments_μB": {"Tc": 0.4}, "net_spin_moment_μB_per_formula_unit": 2.0}, "list_of_orders_from_another_structure_or_filling": [{"order": "parallel spins", "energy_meV_per_magnetic_atom": 0}, {"order": "spins opposed in all of the Tc–Tc pairs at 4.76 Å and none at 5.70 Å", "energy_meV_per_magnetic_atom": 3.7}, {"order": "spins opposed in 1/6 of the Tc–Tc pairs at 4.76 Å and 1/3 at 5.70 Å", "energy_meV_per_magnetic_atom": 8.8}, {"order": "spins opposed in 2/3 of the Tc–Tc pairs at 4.76 Å and 1/3 at 5.70 Å", "energy_meV_per_magnetic_atom": 14.9}]}, "structure": {"cell": {"a": 10.485, "b": 6.058, "c": 7.757, "beta": 90.27}, "sites": [["Na", "2a", 0, 0, 0], ["Tl", "2c", 0, 0, 0.5], ["Tl", "4i", 0.3238, 0, 0.1652], ["Tc", "4i", 0.331, 0, 0.7129], ["O", "4i", 0.1733, 0, 0.7949], ["O", "4i", 0.3454, 0, 0.4873], ["O", "8j", 0.1021, 0.2496, 0.2109]], "relaxed_in": "r²SCAN", "starting_structure": "a calculated one from the Alexandria database"}, "ground_state": {"method": "r²SCAN", "program": "dft", "energy_above_hull_meV_per_atom": 16}, "notes_on_the_results": {"notes": ["By their coarse meshes of k-points, the list's energies can be several meV off.", "The runs in the list of orders had another structure, spin state or filling of the orbitals than the ground state, so their energies don't measure the coupling of its spins.", "The crystal's relaxation began in space group P-3m1 with 14 atoms in the primitive cell, and didn't keep that symmetry.", "The magnetic order is undecided, since the lowest states are too close to rank with confidence. One of them has opposed spins and no net moment, and the values are for another.", "This is the lowest state found from 12 collinear starts. The list's distances and energies, per Tc, are from rougher runs with fewer k-points, on the structure to which parallel spins first relaxed. With the two compared states relaxed and with the full k-points, the best other state (spins opposed in all of the pairs at 4.76 Å and all at 5.70 Å) lies 1.1 meV per Tc higher. The list leaves out further states, from +19.9 up.", "Parallel spins gain 36 meV per Tc on leaving the crystal's symmetry, under which the electrons share a degenerate level's orbitals equally. That comes from filling some of those orbitals rather than others, together with the distortion, and mostly from the filling if the atoms hardly move.", "It is a half-metal, with its gap in the minority spin."]}}